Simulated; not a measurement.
{"fragment": "Co(CH2CHCH2)(CO)3", "formula": "CoC6H5O3", "covered_by": "H*, 12 in the cell, or 8.1 a nm²", "face": "CoSi₂(111)", "about": "Part of a network of reactions for the thermal atomic layer deposition of CoSi2 on itself. The slab was cut from the crystal at rev-vdW-DF2's lattice (a = 5.349 Å), and is 10.7 Å thick, with its lowest 50% of atoms held and Si outermost. In rev-vdW-DF2 it had the lowest surface energy of 18 endings of 9 low-index faces that aren't polar, each in its smallest cell, at chemical potentials midway between those of the film's equilibria with its two neighbouring solids. In rev-vdW-DF2's tests of this slab with Cl, CO and an adatom, a finer k-mesh than the energies' moved an energy of adsorption by up to 0.02 eV (1.6%), a wider cell (where the site was the same) by 0.01 eV (1.2%), and more held layers by 0.09 eV (7.5%), where the percentages are of those energies' mean size.", "method": "Plane-wave PAW DFT in our DFT code. rev-vdW-DF2 made the structures and vibrations, from starts that learned potentials proposed, and r²SCAN+rVV10, optB88-vdW and RPBE are single points on those structures. optB88-vdW is close kin to rev-vdW-DF2, so their agreement shows little. RPBE has no dispersion, so it binds large fragments too weakly, to the slab and to each other. A star marks what is adsorbed. Energies are electronic, with no zero-point energy unless they say so. PET-MAD ran with D3 dispersion. The slab is Co48Si96, with its lowest 72 atoms held, in a cell of 1.49 nm² by 30 Å, with a dipole correction. Its k-mesh is 2×2 shifted for structures and 3×3 shifted for energies, which are extrapolated from a Gaussian smearing of 0.2 eV. Each energy had a search for lower electronic states. rev-vdW-DF2's also tested for a magnet, and the other methods have spin only where it found one. In a bond or a structure the slab's atoms are marked (s) and the layer's (l), and z is from the slab's highest atom under the layer alone. Atoms count as bonded within 1.22 times the sum of their covalent radii plus 0.1 Å, and hollows of different stacking aren't told apart. Wavenumbers are with the slab held still, so by the reduced mass the stretch of a bond to one of its atoms is too low, by up to about half where that atom is much the lighter. The layer is held still too, so the stretch of a heavy atom's bond to one of its light atoms can be several times too low. The layer's copies are spectators, and whatever the equation names is added to them. Every structure has that same count, which stay whole on the slab but are arranged anew, and its energy is taken against the layer alone, as its own search arranged it, which needn't be the lowest way. What is added can squeeze the spectators into the rest of a small cell, which can cost more than on a wide face at this coverage. Only a metal atom that is added, bare or in a complex, may bond to spectators, and not if one of its ligands is their like. Any other bond to one counts as another species, and so as another step. Whether such a layer would form, or last at a process's temperature, isn't tested here.", "the_layer_alone_in_rev-vdW-DF2": {"copies_by_their_bonds": {"H to 1 Co and 1 Si": 12}}, "known_errors": ["Against 9 binding energies of H, O and small molecules on Ru, Rh and Ir, derived from measurements, the mean absolute error was 0.33 eV (29% of the mean size) in rev-vdW-DF2, 0.49 (43%) in r²SCAN+rVV10, 0.33 (29%) in optB88-vdW and 0.29 (25%) in RPBE. In rev-vdW-DF2, all of them were too strong. RPBE's error is mostly that of NH₃ and two alkanes, which it binds too weakly or not at all. In rev-vdW-DF2, 7 differences between them of over 0.2 eV (0.61 on average) were 25% off, and 100% had the right sign. So rev-vdW-DF2 missed our pass mark (0.2 eV and 25%, with differences under 50% off and 85% right in sign). Trends between faces are barely tested. No measured case had a halogen, a precursor or a large ligand, or was on Mo or a compound.", "In all 26 whole reactions that were checked against tabulated enthalpies (of metal halides, carbonyls and RuO₄), all four methods put the way from the gaseous precursor to the film too far uphill, by a mean 1.6 to 1.9 eV a molecule (47% to 57% of the mean size). Their spread doesn't show this error, and how it's shared among the steps is unknown.", "That check is of clean faces. Among spectators only two values were checked, water's binding among O on Ru and CO's barrier to burning among O on Rh (with 0.44 of a layer, against the measured 0.5), and the mean absolute error was 0.18 eV (20% of the mean size) in rev-vdW-DF2, 0.33 (37%) in r²SCAN+rVV10, 0.18 (21%) in optB88-vdW and 0.27 (30%) in RPBE. These are too few for a pass.", "A lower arrangement may exist. A fragment that is no step's reactant has seldom had such a start.", "Of 161 random states and tops on covered faces, a search twice as long from another seed found one lower by over 0.1 eV for 29 (18%), by 1.12 eV at most, and only a higher one for 25. It found one for 1 of the 2 that had none.", "In 14 random cases with no spin in the narrower cells, VASP's r²SCAN+rVV10 gave the saddles' heights over their two ends within 0.008 eV of this program's on average (1.0% of their mean size), and 0.04 eV at worst."], "search": "The learned potential PET-MAD relaxed 56 starts, and then 48 changes to the lowest. The starts brought the free molecule down onto the layer or into a hole in it, or took its poses from the clean face, so a lower form may lie behind a barrier. Another learned potential relaxed the lowest again. DFT relaxed 7 of the proposed structures. The given state is from one that was taken from the path of a step.", "reaction": "Co(CH2CHCH2)(CO)3(g) → Co(CH2CHCH2)(CO)3*", "its_energy_eV": {"covered": {"rev-vdW-DF2": -1.28, "r²SCAN+rVV10": -1.2, "optB88-vdW": -1.52, "RPBE": 0.35, "range": "1.87 eV, 172% of their mean size (0.32 eV without RPBE)", "signs": "differ, but only by RPBE's"}, "clean": {"rev-vdW-DF2": -0.56, "r²SCAN+rVV10": -0.62, "optB88-vdW": -0.69, "RPBE": 0.29}}, "rise_from_the_clean_face_eV": {"rev-vdW-DF2": -0.72, "r²SCAN+rVV10": -0.57, "optB88-vdW": -0.83, "RPBE": 0.07, "range": "0.90 eV, 164% of their mean size (0.26 eV without RPBE)", "signs": "differ, but only by RPBE's"}, "in_rev-vdW-DF2": {"bonded": "Co to 1 Si; C to 1 Si (×2)", "bonded_on_the_clean_face": "no bond to the slab", "bonds_to_the_slab_Å": {"Co1–Si(s)": [2.46], "C2–Si(s)": [1.94], "C14–Si(s)": [1.95]}, "own_bonds_Å": {"Co1–C5": 2.2, "C2–C5": 1.5, "Co1–C7": 2.13, "C5–C7": 1.4, "Co1–C10": 1.76, "C10–O11": 1.16, "Co1–C12": 1.78, "C12–O13": 1.16, "Co1–C14": 2.02, "C14–O15": 1.19}, "bader_charge_e": -1.27, "bader_charges_e": {"Co1": 0.49, "C2": -0.58, "C5": -0.1, "C7": -0.1, "C10": 0.94, "O11": -1.12, "C12": 0.88, "O13": -1.12, "C14": 0.35, "O15": -1.08}, "work_function_eV": {"the_layer_alone": 4.3, "with_it": 4.67}, "to_the_nearest_spectators_Å": ["H3–H(l) 2.19", "H6–H(l) 2.36", "H4–H(l) 2.37"], "structure_Å": "Co1 0.00 0.00 2.10; C2 1.87 2.40 2.13; H3 2.79 2.93 2.41; H4 1.02 2.97 2.53; C5 1.88 1.00 2.66; H6 2.71 0.38 2.30; C7 1.18 0.56 3.78; H8 0.64 1.27 4.40; H9 1.46 -0.37 4.27; C10 -1.06 -1.22 2.79; O11 -1.73 -2.00 3.32; C12 -1.02 1.37 2.58; O13 -1.67 2.16 3.14; C14 1.26 -1.57 1.93; O15 1.73 -2.25 2.78; Si(s) -1.44 0.41 0.15; Si(s) 1.76 2.36 0.20; Si(s) 1.68 -1.45 0.03; H(l) 4.34 2.92 0.85; H(l) 4.99 0.47 1.69; H(l) -0.16 4.25 0.91"}, "notes": ["Co(CH2CHCH2)(CO)3* is bound differently on the clean face (no bond to the slab), so the two faces' values are of unlike states."], "run_times": ["a search for a fragment's layers with the learned potential PET-MAD (179 atoms): 4,039 s on 16 vCPUs (Intel Xeon).", "anneals by molecular dynamics, and relaxations with a learned potential, and not DFT (156 atoms): 36 s on one shared H100.", "relaxations with a learned potential, and not DFT, 2 runs (156 to 171 atoms): 1 to 3 s each on one shared H100.", "rev-vdW-DF2 relaxation of a slab in our DFT code, 11 runs (156 to 171 atoms): 91 to 4,962 s each on 16 vCPUs (AMD EPYC, Intel Xeon).", "rev-vdW-DF2 single point on a slab in our DFT code, with a search for lower electronic states, 4 runs (156 to 171 atoms): 85 to 1,560 s each on 16 vCPUs (AMD EPYC, Intel Xeon).", "a search for a fragment's poses with the learned potential PET-MAD (159 atoms): 2,189 s on 16 vCPUs (AMD EPYC).", "a search for a fragment's poses among spectators with the learned potential PET-MAD (171 atoms): 970 s on 16 vCPUs (AMD EPYC).", "r²SCAN+rVV10 single point on a slab in our DFT code, with a search for lower electronic states, 2 runs (156 to 171 atoms): 749 to 879 s each on 16 vCPUs (Intel Xeon).", "optB88-vdW single point on a slab in our DFT code, with a search for lower electronic states, 2 runs (156 to 171 atoms): 81 to 176 s each on 16 vCPUs (AMD EPYC, Intel Xeon).", "RPBE single point on a slab in our DFT code, with a search for lower electronic states, 2 runs (156 to 171 atoms): 118 to 184 s each on 16 vCPUs (Intel Xeon).", "rev-vdW-DF2 force constants of an adsorbate by finite differences in our DFT code, 3 runs (171 atoms): 1,245 to 2,282 s each on 16 vCPUs (Intel Xeon)."]}